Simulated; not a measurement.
{"formula": "Ba2SrSnN", "space_group": "P4/mmm", "property": "Bader charges", "method": {"name": "r²SCAN+rVV10, with Bader's analysis of the density", "program": "our DFT code", "known_error": "In our tests on over 100 crystals, our DFT code's and VASP's mean charges of an element differed by 0.01 e in the median, and by about 0.3 e at most, in perchlorates, where our DFT code's match a calculation with all the electrons."}, "notes": ["A Bader charge is not an oxidation state: in a salt it's usually smaller, and in an alloy it also counts how the atoms share the space.", "Our own script averages the atoms' charges, and gives any maximum of the density on a bond between two like atoms of a non-metal or metalloid to those atoms.", "Electrons between the atoms, as in an electride, count as an atom's unless the density has a maximum there.", "The values leave out spin–orbit coupling."], "caution": "The crystal's structure or ground state is in some doubt; see the notes after the results.", "values": {"mean_charges_e": {"Ba": 1.18, "Sr": 1.36, "Sn": -1.95, "N": -1.78}, "mean_basin_volumes_Å3": {"Ba": 28.9, "Sr": 21.8, "Sn": 58.6, "N": 19.7}}, "structure": {"cell": {"a": 5.472, "c": 5.283}, "sites": [["Ba", "2e", 0, 0.5, 0.5], ["Sr", "1a", 0, 0, 0], ["Sn", "1c", 0.5, 0.5, 0], ["N", "1b", 0, 0, 0.5]], "relaxed_in": "r²SCAN+rVV10", "starting_structure": "a calculated one from the Alexandria database"}, "ground_state": {"method": "r²SCAN+rVV10", "program": "our DFT code", "energy_above_hull_meV_per_atom": 60, "magnetic_order": "ferromagnetic", "kind_of_order_is_decided_in_this_method": false}, "notes_on_the_results": {"notes": ["The remaining notes are on the crystal's structure and ground state.", "The magnetic order is undecided, since the lowest states are too close to rank with confidence. DFT often gives a metal weak moments that the real one lacks, so this one's may not be real.", "A distortion to a lower symmetry strains the crystal by up to 2.4%, which is averaged out in the structure that is given."]}, "run_times": {"this_property": ["Our DFT code, r²SCAN+rVV10 single point with Bader charges (10 atoms, 384 k-points, spin-polarised): 46 s on 16 vCPUs (AMD EPYC)."]}}